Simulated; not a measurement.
{"series": "The resistance of the (11-24) twin boundary in WC type conductors", "what_changes": "the conductor, and with it any crystal structure and the boundary's lowest form, such as which element lies on its plane", "about": "These values are gathered from the members' own records, and the series may have further members that aren't given here. A pair of members is compared in the methods that have both. The methods disagree on it if two put it in opposite orders, each by more than any stated margin, and it's otherwise too close to tell if one is within that margin. Signs are counted likewise. A percentage is null where the mean size is within the margin. Agreement between methods doesn't show that they're right.", "quantities": [{"quantity": "the specific resistance at 300 K, in fΩ m²", "methods_and_checks": [{"for": ["MoP (WC type)", "TaN (WC type)"], "about": "Landauer transmission from plane-wave DFT, in r²SCAN, PBEsol and LAK (the meta-GGA of Lebeda, Aschebrock and Kümmel), across one flat, ordered boundary that r²SCAN relaxed from potentials' proposals. The resistance leaves out the perfect crystals' ballistic one. We found no usable measurement of the resistance of a boundary or fault in such a compound. On elemental metals' clean boundaries this method missed its lab check, as in earlier studies, since real polycrystals resisted up to several times as much."}, {"for": ["WC (WC type)"], "about": "Landauer transmission from plane-wave DFT, in r²SCAN, PBEsol, LAK (the meta-GGA of Lebeda, Aschebrock and Kümmel) and PBEsol+SOC (with spin–orbit coupling), across one flat, ordered boundary that r²SCAN relaxed from potentials' proposals. The resistance leaves out the perfect crystals' ballistic one. We found no usable measurement of the resistance of a boundary or fault in such a compound. On elemental metals' clean boundaries this method missed its lab check, as in earlier studies, since real polycrystals resisted up to several times as much."}], "members": [{"member": "MoP (WC type)", "r²SCAN": 1.44, "PBEsol": 1.39, "LAK": 1.5}, {"member": "TaN (WC type)", "note": "In r²SCAN, PBEsol and LAK: a crystal has few channels. ", "r²SCAN": 557.0, "PBEsol": 162.0, "LAK": 1310.0}, {"member": "WC (WC type)", "note": "Few or none of the search's random starts led straight to this form, so a lower one may well exist.", "r²SCAN": 8.25, "PBEsol": 7.44, "LAK": 9.66, "PBEsol+SOC": 8.23}], "agreement": {"margin": 0.02, "all methods": {"on_each_member's_sign": {"agree": 3, "disagree": 0}, "on_each_pair's_order": {"agree": 3, "disagree": 0}}, "PBEsol against r²SCAN": {"on_each_member's_sign": {"agree": 3, "disagree": 0}, "on_each_pair's_order": {"agree": 3, "disagree": 0}, "mean_difference": -132.0, "mean_absolute_difference_as_percent_of_the_mean_size": 69.9, "mean_absolute_difference_in_changes_between_members_as_percent_of_their_mean_size": 71.1}, "LAK against r²SCAN": {"on_each_member's_sign": {"agree": 3, "disagree": 0}, "on_each_pair's_order": {"agree": 3, "disagree": 0}, "mean_difference": 251.0, "mean_absolute_difference_as_percent_of_the_mean_size": 133.1, "mean_absolute_difference_in_changes_between_members_as_percent_of_their_mean_size": 135.5}}}]}